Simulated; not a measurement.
{"formula": "Mg4Pd2Sn5", "space_group": "P2/m", "property": "Bader charges", "method": {"name": "r²SCAN, with Bader's analysis of the density", "program": "our DFT code", "known_error": "In our tests on over 100 crystals, our DFT code's and VASP's mean charges of an element differed by 0.01 e in the median, and by about 0.3 e at most, in perchlorates, where our DFT code's match a calculation with all the electrons."}, "notes": ["Sites are numbered by element in the order of the structure's list, and are given only where an element's atoms differ by 0.05 e or more.", "A Bader charge is not an oxidation state: in a salt it's usually smaller, and in an alloy it also counts how the atoms share the space.", "Our own script averages the atoms' charges, and gives any maximum of the density on a bond between two like atoms of a non-metal or metalloid to those atoms.", "Electrons between the atoms, as in an electride, count as an atom's unless the density has a maximum there.", "The values leave out spin–orbit coupling.", "The remaining notes are on the crystal's structure and ground state.", "r²SCAN puts grey tin, the reference for Sn, about 0.1 eV per atom too far below white tin, the metal (against the real difference in Mehl et al., arXiv:2010.07168). So a metal's formation energy can be about 0.1 eV too high for each Sn atom, as our fit to measured intermetallics also finds, with a wide scatter. That changes its energy above the hull only where elemental Sn is a competing phase."], "structure": {"cell": {"a": 7.586, "b": 3.264, "c": 9.563, "beta": 92.06}, "sites": [["Mg", "2m", 0.2935, 0, 0.1486], ["Mg", "2m", 0.3045, 0, 0.5698], ["Pd", "2n", 0.4118, 0.5, 0.3586], ["Sn", "1b", 0, 0.5, 0], ["Sn", "2n", 0.0422, 0.5, 0.3399], ["Sn", "2n", 0.362, 0.5, 0.863]], "relaxed_in": "r²SCAN", "starting_structure": "a calculated one from the Alexandria database"}, "values": {"mean_charges_e": {"Mg": 1.57, "Pd": -1.66, "Sn": -0.59}, "charges_of_unlike_sites_e": {"Sn1": -0.65, "Sn2": -0.55, "Sn3": -0.61}, "mean_basin_volumes_Å3": {"Mg": 6.5, "Pd": 27.2, "Sn": 31.2}}, "ground_state": {"method": "r²SCAN", "program": "our DFT code", "energy_above_hull_meV_per_atom": 81, "magnetic_order": "none"}, "run_times": {"this_property": ["Our DFT code, r²SCAN single point with Bader charges (11 atoms, 360 k-points): 16 s on 16 vCPUs (AMD EPYC)."]}}